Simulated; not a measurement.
{"formula": "BiSnBS4", "space_group": "P2_1", "property": "doping limits", "method": {"name": "r²SCAN+rVV10 supercells of the charged native defects, at one k-point, corrected for their size, and set against HSE06's band edges", "program": "VASP 6.6.1, with our DFT code for the band edges and the permittivity, and pydefect 0.10.1 for the correction", "known_error": "Where two crystals' limits differed by 0.75 eV or more, the one with the lower value had reached the higher measured carrier density in 26 of 26 p-type pairs, mostly against three oxides, and 36 of 47 n-type ones, and in wide gaps the limits can be too hopeful by 0.7 eV or more."}, "notes": ["A limit is the Fermi level at which the first of these native defects costs nothing, and says nothing of whether a dopant dissolves or is shallow.", "The remaining notes are on the crystal's structure and ground state.", "Without spin–orbit coupling, the gap in r²SCAN+rVV10 of a compound of Pb, Bi or Po can be far wider than the real one, as it is in PbTe and Bi₂Te₃.", "With spin–orbit coupling a gap in r²SCAN+rVV10 is usually too narrow, so it needn't be nearer the real one than the gap without."], "structure": {"cell": {"a": 5.979, "b": 6.267, "c": 9.124, "beta": 107.63}, "sites": [["Bi", "2a", 0.1919, 0, 0.355], ["Sn", "2a", 0.2301, 0.0724, 0.9426], ["B", "2a", 0.3468, 0.4963, 0.3032], ["S", "2a", 0.0651, 0.4929, 0.3398], ["S", "2a", 0.0967, 0.4801, 0.9218], ["S", "2a", 0.4931, 0.251, 0.2826], ["S", "2a", 0.5035, 0.7403, 0.2988]], "relaxed_in": "r²SCAN+rVV10", "starting_structure": "a guess, made by putting other elements into another crystal's structure, and relaxing or resizing it with learned potentials"}, "values": {"host_band_gap_eV": 2.05, "p_type_limit_above_valence_band_eV": 0.66, "n_type_limit_below_conduction_band_eV": 0.91, "growth_for_these_limits": "the best for each doping"}, "ground_state": {"method": "r²SCAN+rVV10", "program": "our DFT code", "energy_above_hull_meV_per_atom": 0, "magnetic_order": "none"}, "notes_on_the_results": {"notes": ["The limits are from vacancies of Bi, Sn, B and S; the vacancy of a whole BS₃ ion; interstitial Bi, Sn, B and S; the antisites S on B, S on Bi, S on Sn, B on S, B on Sn, Bi on Sn, Sn on B, Sn on Bi, Bi on S and Sn on S. Of the sites of S, only three were calculated. Net charges are in brackets, with any spin. With its electrons paired, each is taken at its usual charges, or, if it has none, at growing charges of both signs, up to one that is too great for it, and beyond 4 only as far as its ions' full charges lead. Unpaired electrons are tried where one of those states has a level for them. A listed state needn't be the defect's stable one anywhere in the gap, and at a high charge may include carriers that the host traps beside it. No molecular ion was calculated as an interstitial. The supercell has 56 atoms, and its images lie 11.2 Å apart. There, at one mean-value k-point, away from Γ, VASP relaxed 90 defect structures with PBEsol, and then, with r²SCAN+rVV10, each defect's best at each charge that it held. A relaxation stops, often at its first step in the second functional, once it is predicted to gain under 4 meV more in the first or 8 meV in the second, and that gain is counted. One that runs out of steps may have up to 50 meV left. The size correction (after Kumagai and Oba) uses a static permittivity of 11 to 56 by axis.", "Aligned by the mean electrostatic potential, HSE06's valence-band top lies 0.22 eV below r²SCAN+rVV10's, and its conduction-band bottom 0.16 eV above r²SCAN+rVV10's, whose gap is 1.67 eV with the supercell's settings. These values leave out spin–orbit coupling, which narrows the ground state's gap by 0.18 eV. The chemical potentials are bounded by the crystal's competing phases, calculated in our DFT code with r²SCAN+rVV10 at 0 K. Any lower form of its own formula is ignored.", "p-type limit: 0.66 eV, counted from the valence-band top into the gap. With the Fermi level there, Bi on Sn (+) costs nothing. This is in the growth that favours p-type doping most, with chemical potentials, counted from the elements at 0 K, of −0.35 eV for Bi, −0.52 eV for Sn, −0.48 eV for B and −0.53 eV for S, in equilibrium with solid SnS from the Materials Project, solid SnB₄S₇ from Alexandria and solid Sn₂S₃ from the Materials Project. The limit depends on how stable solid SnB₄S₇ really is, for which only a predicted structure was used.", "In that growth, with the Fermi level at the valence-band top, the formation energies, in the order in which the donors would pin it, are −0.66 eV for Bi on Sn (+), −1.27 eV for interstitial Bi (3+), −0.78 eV for interstitial Sn (2+), −1.13 eV for interstitial Sn (3+, spin 1/2), −1.50 eV for interstitial Sn (4+), −1.02 eV for interstitial Bi (4+, spin 1/2), −1.25 eV for interstitial Bi (5+), −0.33 eV for interstitial Bi (2+, spin 1/2), −0.88 eV for interstitial Bi (6+, spin 1/2), −0.12 eV for the S vacancy (2+), 0.40 eV for interstitial B (3+), 0.52 eV for the BS₃ vacancy (3+), 0.39 eV for B on Sn (+), 1.33 eV for B on S (3+), 0.93 eV for the BS₃ vacancy (2+, spin 1/2), 1.17 eV for interstitial B (2+, spin 1/2), 0.60 eV for interstitial Sn (+, spin 1/2), 0.64 eV for the S vacancy (+, spin 1/2), 0.66 eV for Sn on B (+), 1.73 eV for S on Sn (2+), 2.09 eV for B on S (2+, spin 1/2), 1.73 eV for S on Bi (+), 1.86 eV for S on Sn (+, spin 1/2), 1.94 eV for S on B (+) and 2.21 eV for B on S (+). Where a defect costs more at a greater charge, by these energies it never takes that charge with the Fermi level in the gap. For S on B (3+), a lower form of B on S (3+) and B on S (5+) there is only a rough estimate from PBEsol, by which each would pin the Fermi level later. Bi on Sn (+) has 5 S at 2.61 to 3.17 Å, where Sn had 5 S at 2.67 to 3.26 Å.", "n-type limit: 0.91 eV, counted from the conduction-band bottom into the gap. With the Fermi level there, Sn on Bi (−) costs nothing. This is in the growth that favours n-type doping most, with chemical potentials, counted from the elements at 0 K, of −0.27 eV for Bi, −0.47 eV for Sn, −0.40 eV for B and −0.58 eV for S, in equilibrium with solid Bi₂S₃ from the Materials Project, solid SnB₄S₇ from Alexandria and solid BS from our own calculations. The limit depends on how stable solid BS really is, for which only a predicted structure was used.", "In that growth, with the Fermi level at the conduction-band bottom, the formation energies, in the order in which the acceptors would pin it, are −0.91 eV for Sn on Bi (−), −1.62 eV for the Bi vacancy (3−), −1.08 eV for the Sn vacancy (2−), −1.46 eV for the B vacancy (3−), 0.10 eV for the Bi vacancy (2−, spin 1/2), 0.14 eV for the S vacancy (2−), 0.25 eV for interstitial S (2−), 0.34 eV for the B vacancy (2−, spin 1/2), 0.39 eV for Sn on B (2−, spin 1/2), 1.31 eV for B on S (3−), 0.98 eV for Sn on S (2−), 0.72 eV for Bi on S (−), 1.00 eV for the S vacancy (−, spin 1/2), 1.05 eV for Sn on B (−), 2.26 eV for B on S (2−, spin 1/2), 1.33 eV for interstitial S (−, spin 1/2), 1.62 eV for Sn on S (−, spin 1/2) and 2.83 eV for B on S (−). Sn on Bi (−) has 3 S at 2.63 Å, where Bi had 3 S at 2.60 to 2.64 Å.", "Bi on Sn (3+), Bi on Sn (2+) and Sn on Bi (+) are left out, since each doesn't hold that charge here, and takes electrons from the valence band or from distant atoms. Whether a defect holds a charge was tested only in PBEsol or r²SCAN, so a state that is left out might be held with the Fermi level between r²SCAN's band edge and HSE06's. A hole or an electron in a wide orbital that is made of a band's own states is taken to move with that band's edge from r²SCAN to HSE06. The formation energies above include that change, which is 0.22 eV for interstitial Bi (6+, spin 1/2), 0.22 eV for interstitial Bi (4+, spin 1/2), 0.22 eV for the B vacancy (2−, spin 1/2) and 0.22 eV for the Bi vacancy (2−, spin 1/2)."]}, "run_times": {"this_property": ["Our DFT code, r²SCAN single point, 2 runs (14 atoms): 10 s (30 k-points) and 26 s (120 k-points) on 4 vCPUs (AMD EPYC).", "Our DFT code, r²SCAN single point with band energies (14 atoms, 30 k-points, bands at 100 k-points): 16 s on 16 vCPUs (AMD EPYC).", "Our DFT code, r²SCAN single point with band energies, 2 runs (14 atoms, 30 k-points): 22 s (bands at 35 k-points) and 26 s (bands at 40 k-points) on 4 vCPUs (AMD EPYC).", "Our DFT code, HSE06 single point with band energies (14 atoms, 30 k-points, bands at 5 k-points): 88 s on 16 vCPUs (AMD EPYC).", "Our DFT code, r²SCAN single point with band energies (14 atoms, 60 k-points, bands at 4 k-points): 20 s on 4 vCPUs (AMD EPYC).", "Our DFT code, r²SCAN DFPT Γ-point phonons, permittivity and Born charges with their ground state (14 atoms, 60 k-points, further k-points of its own for the field's response): 61 s on 16 vCPUs (AMD EPYC).", "Our DFT code, r²SCAN DFPT Γ-point phonons with their ground state (14 atoms, 200 k-points): 87 s on 16 vCPUs (AMD EPYC).", "pydefect, finite-size charge corrections, 133 runs: 1 to 5 s each on 4 vCPUs, summing to 5.3 min.", "Its runs, timed or not, include those on the perfect crystal, and any on an element, but not those behind its hull of competing phases."]}}